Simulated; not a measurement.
{"formula": "Cu3CdTi4O12", "space_group": "Im-3", "property": "the electronic and static permittivities, Born charges and optical vibrations at Γ", "method": {"name": "the dielectric response, starting from the crystal as relaxed in PBE+D3", "program": "our DFT code", "run_in": "PBE+D3", "as_run": ["Our DFT code calculated the response to a field and the vibrations at Γ by perturbation theory in PBE+D3, for the relaxed crystal, in its magnetic order."], "by_quantity": ["birefringence: PBE+D3, of the electrons alone, at long wavelengths; in size", "refractive index: PBE+D3, of the electrons alone, at long wavelengths"], "in_general": "Perturbation theory gives the electronic permittivity and, except in most magnets, the Born charges. Where it can't take the ground state's functional, another stands in. Harmonic vibrations give the ions' part. Against measurements, r²SCAN's electronic permittivity was typically 5% off (HSE06's 2%), at worst 31% high or 66% low, and the top frequency 3%. Across 120 crystals, r²SCAN's static permittivity was typically 4% off below 20, and 21% above. Our DFT code gives the electrons' response and force constants. A repeat uses VASP. Our own scripts take slopes where runs give only forces or Berry phases, impose symmetry and sum rules, find the modes, and apply Gonze and Lee's formulas.", "caveats": ["In our tests r²SCAN's ε∞ was 7% above measurement in GaAs, but 29% in Cu₂O, whose band edge has d states."]}, "notes": ["Our DFT code calculated the response to a field and the vibrations at Γ by perturbation theory in PBE+D3, for the relaxed crystal, in its magnetic order."], "caution": "Some of these results are doubtful; see the notes after them.", "structure": {"cell": {"a": 7.403}, "sites": [["Cu", "6b", 0, 0.5, 0.5], ["Cd", "2a", 0, 0, 0], ["Ti", "8c", 0.25, 0.25, 0.25], ["O", "24g", 0, 0.178, 0.3048]], "relaxed_in": "PBE+D3", "starting_structure": "a measured one from the Crystallography Open Database"}, "values": {"electronic_permittivity": 10.74, "static_permittivity": 248.3, "refractive_index": 3.278, "birefringence": 0, "lowest_optical_vibration_at_Γ_in_cm⁻¹": 59, "highest_vibration_at_Γ_without_the_longitudinal_shift_in_cm⁻¹": 702, "highest_vibration_at_Γ_with_the_longitudinal_shift_in_cm⁻¹": 702}, "notes_on_the_results": {"notes": ["Electronic permittivity ε∞, with the ions held: 10.74. Well below the gap and above the vibrations, the mean gives a refractive index of 3.278. In PBE+D3, whose gaps are usually too narrow, the least direct gap is only 0.59 eV, so the index and the figures that follow from it may be too large. In our tests r²SCAN's ε∞ was 7% above measurement in GaAs, but 29% in Cu₂O, whose band edge has d states.", "Born charges in e, as means over directions: Cu +1.84 (principal values +1.13, +2.10 and +2.28), Cd +2.73, Ti +7.15, O −3.07 (principal values −5.20, −2.39 and −1.62).", "Static permittivity, with the ions free and the cell held: 248. Of the 238 that the ions add to the mean, 146 comes from the vibration at 59 cm⁻¹ (kinetic energy 56% Cd, 16% O, 15% Cu and 13% Ti) and 60.0 from that at 106 cm⁻¹ (53% Ti, 20% Cu and 20% Cd). The polar vibrations' mean frequency, weighted by what each adds and taken over inverse squares, is 71 cm⁻¹.", "Optical vibrations at Γ, without the longitudinal shift, run from 59 to 702 cm⁻¹, and number 57. The lowest one's kinetic energy is 56% Cd, 16% O, 15% Cu and 13% Ti, and the highest one's 100% O. With the field that a long polar wave brings, the polar vibrations reach 632 cm⁻¹ at most, so the highest frequency is still the 702 of one that isn't polar."], "on_the_method": {"caveats": ["In PBE+D3, whose gaps are usually too narrow, the least direct gap is only 0.59 eV, so the index and the figures that follow from it may be too large."]}}, "run_times": {"this_calculation": ["Our DFT code, PBE+D3 DFPT Γ-point phonons, permittivity and Born charges with their ground state (40 atoms, 5×5×5 k-mesh, 6×6×6 k-mesh for the field's response in a reduced basis, spin-polarised): 64 min on 32 vCPUs (AMD EPYC)."]}}